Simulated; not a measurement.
{"formula": "InCr3Te3", "space_group": "P6_3/m", "property": "effective masses", "method": {"name": "r²SCAN without spin–orbit coupling or phonons, as the bare bands' conductivity masses, averaged over each edge's carriers at 300 K", "program": "The DFT code and BoltzTraP2 26.3.1", "known_error": "We have no test on magnets, whose masses depend strongly on the functional."}, "notes": ["A carrier's mass is the harmonic mean over directions.", "The distance to the next band is the least at one k-point, among the states within 0.1 eV of the edge.", "Spin–orbit coupling on its heavy atoms can change the masses markedly.", "The moments are held in their order, which a real crystal may have lost at 300 K. Another order, even of nearly the same energy, can halve or double a heavy mass.", "The remaining notes are on the crystal's structure and ground state.", "r²SCAN can choose the wrong magnetic order, or give one to a crystal that really has none.", "r²SCAN puts the magnetic metals Cr, Fe and Co too low in energy beside many of their compounds, so this crystal's energy above the hull may be too high."], "caution": "Some of these results are doubtful; see the notes after them.", "structure": {"cell": {"a": 9.438, "c": 4.727}, "sites": [["In", "2c", "1/3", "2/3", 0.25], ["Cr", "6h", 0.0385, 0.2025, 0.25], ["Te", "6h", 0.3656, 0.2964, 0.25]], "relaxed_in": "r²SCAN", "starting_structure": "a guess, made by putting other elements into another crystal's structure, and relaxing or resizing it with learned potentials"}, "values": {"electron_mass_mₑ": 0.49, "electron_masses_by_direction_mₑ": {"in the ab plane": 0.4, "along c": 0.88}, "electron_density_of_states_mass_mₑ": 0.86, "effective_density_of_conduction_states_at_300_K_per_cm3": 2e+19, "conduction_bottom_at": "H", "distance_to_the_next_conduction_band_of_its_spin_eV": 0.0, "hole_mass_mₑ": 2.6, "hole_masses_by_direction_mₑ": {"in the ab plane": 6.5, "along c": 1.2}, "hole_density_of_states_mass_mₑ": 6.0, "effective_density_of_valence_states_at_300_K_per_cm3": 3.6e+20, "valence_top_at": "M", "distance_to_the_next_valence_band_of_its_spin_eV": 0.03}, "ground_state": {"method": "r²SCAN", "program": "dft", "energy_above_hull_meV_per_atom": 104, "magnetic_order": "antiferromagnetic"}, "notes_on_the_results": {"notes": ["HSE06 puts the valence top at K, so the holes' masses may differ from these.", "The gap of these bands, 0.46 eV, is well under HSE06's, 0.90, but HSE06 can overstate the gaps of such compounds, so either may be the nearer.", "The real crystal may be a metal, without these band edges.", "The remaining notes are on the crystal's structure and ground state.", "The crystal's relaxation moved far from the starting structure.", "Without a U, the gap in r²SCAN of a compound with moments on an open d shell can be several times too narrow."]}, "run_times": {"this_property": ["r²SCAN single point with band energies, 6 runs (14 atoms, 128 k-points, spin-polarised): from 17 s (bands at 25 k-points) to 1.7 min (bands at 182 k-points) on 16 vCPUs, summing to 5.7 min.", "BoltzTraP2, band interpolation and Boltzmann transport (14 atoms, 18 bands, 423 irreducible k-points): 22 s on 4 vCPUs (AMD EPYC).", "Together these used 93 vCPU-minutes."]}}